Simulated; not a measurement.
{"material": "amorphous SiO₂/largely crystalline HfO₂ with an oxide layer of 75% Sn and 25% Ce", "family": "dipole layers between amorphous silica and largely crystalline hafnia", "design": {"dopant": "Sn", "codopant": "Ce", "share": 25}, "added_cations_1e14_per_cm2": {"Ce": 1.81, "Sn": 5.44}, "method": "Learned potentials made this structure. NEP89 quenched the two films, and PET-MAD relaxed them, and then, with every mass set to 25 u, melted the middle of the stack at 5000 K, held it at 3200 K for 4.5 ps, cooled it to 1400 K in 9 ps and then to 100 K, and relaxed it. r²SCAN at 500 eV (PAW, Γ point, dipole correction) then relaxed it for up to 12 steps, towards 0.12 eV/Å. Atoms tagged 0 stayed where the potentials put them, and those tagged 2 moved as one body. The undoped stacks' and crystalline oxides' values were calculated beforehand in the DFT code, with the same PAW files. A threshold shift is the vacuum step of a blank, which is the same stack with a layer of HfO₂, less this stack's.", "check_against_measurements": "This method missed its check: for six elements, differences between mean shifts were 0.32 V off, where 0.25 was allowed and predicting no change gives 0.44. That supports a large change's direction, and not its size. The other quantities are unchecked. No measured shift was compared for Ce. No measured shift was compared for Sn.", "limits": "There is no silicon channel, gate metal or fixed charge, and the layer was put at the interface by hand. The potentials have no explicit long-range electrostatics. PET-MAD's energies favour large dipoles more than r²SCAN's do, so it probably exaggerates differences between layers. The slab's free faces can set its gap. The melt's height is fixed by an assumed volume for each oxide, which the added thickness mostly repeats.", "note": "This is one small glass. Its step scatters from glass to glass by 0.6 to 1.2 V, depending on the layer, so only the mean of many is a prediction. A state's shares are as the DFT code divides it among the atoms, and another division would give other shares.", "zero_of_the_shifts": "The blank only adds HfO₂ to HfO₂, which should shift nothing, yet its vacuum step lies 0.26 ± 0.05 V from that of the stack with no layer, for an unknown cause. So the zero of these shifts is unsure by about that much, and those from the blank were mostly more negative than the measured ones. This layer's mean shift is negative from the blank and positive from the stack with no layer, so the calculation doesn't show which way it moves a threshold.", "threshold_shift_of_all_cells_V": {"mean": -0.17, "standard_error": 0.061, "cells": 120, "mean_from_the_stack_with_no_layer": 0.108}, "r2SCAN": {"vacuum_step_hafnia_less_silica_eV": -0.871, "slab_gap_eV": 1.457, "highest_filled_state_shares": {"O": 0.94, "Si": 0.0, "Hf": 0.03, "Sn": 0.01, "Ce": 0.02}, "lowest_empty_state_shares": {"O": 0.05, "Si": 0.0, "Hf": 0.0, "Sn": 0.0, "Ce": 0.95}, "threshold_shift_V": -0.481, "largest_force_left_eV_per_angstrom": 0.358, "dopants": {"Ce": {"effective_coordination_number": 4.44, "oxygen_bond_angstrom": 2.186, "share_of_its_oxygens_on_Si": 0.0, "share_of_its_oxygens_on_Hf": 0.9}, "Sn": {"effective_coordination_number": 4.97, "oxygen_bond_angstrom": 2.035, "share_of_its_oxygens_on_Si": 0.21, "share_of_its_oxygens_on_Hf": 0.79}}, "Si_O_Si_bridges": 44, "oxygens_on_one_Si": 8, "O_O_bonds": 0}, "structure_from_the_learned_potentials": {"cell_angstrom": [10.5, 10.5, 29.0], "elements": "O O O O Si O O Si O Si O Si O O O O O Si Si O O Si Si Si O Si O O O Si O O O Si Si O O O Si O Si O O Si O Si O O Si O O O O O Si O O O O O O Si O Si Si O O O Si O O Si O O Hf O O O O O Hf O Hf Hf O O O Hf Hf O Hf Hf O O Hf Hf O O O O O O O O O Hf O O Hf Hf O O O O O O O Hf O O O Hf Hf Hf O Hf Hf O O O Hf O O O Hf O O O Hf O Hf O Hf O O O Sn O Sn O O O O O O O O Sn Ce Ce O Sn O O Sn O Sn O", "tags": "111010101100111010101010011111110101000001110000000000011001110011110001112212122212112122222111111122121221212212112121112111222212211221112122111111111111111111111111", "positions_angstrom": [[2.59, 6.027, 11.325], [7.685, 8.28, 9.613], [9.771, 2.353, 11.975], [5.884, 2.443, 5.421], [0.661, 1.758, 11.435], [0.564, 1.267, 5.336], [7.11, 1.921, 11.876], [8.22, 1.629, 8.221], [8.802, 5.982, 9.255], [3.755, 5.404, 10.39], [4.979, 0.571, 7.186], [3.121, 4.092, 7.604], [8.74, 9.41, 12.551], [1.024, 9.534, 9.818], [2.98, 9.55, 11.904], [8.508, 2.124, 5.181], [6.295, 8.394, 15.472], [9.2, 8.319, 5.798], [1.573, 8.3, 8.901], [8.0, 7.351, 5.192], [5.717, 0.949, 9.766], [5.835, 0.018, 8.439], [6.27, 7.049, 14.44], [1.862, 1.843, 8.698], [3.276, 1.653, 5.552], [4.48, 7.747, 8.967], [8.496, 1.978, 9.733], [3.169, 4.979, 8.947], [0.0, 5.408, 11.303], [1.088, 6.565, 11.077], [8.146, 4.208, 11.081], [0.907, 6.967, 9.513], [7.012, 6.582, 7.469], [8.925, 5.602, 10.837], [3.934, 6.487, 6.091], [3.086, 8.347, 9.457], [9.583, 1.3, 7.418], [5.411, 6.386, 5.396], [4.66, 1.943, 6.371], [0.157, 7.94, 5.149], [6.974, 6.236, 5.868], [0.693, 0.219, 12.054], [3.185, 1.962, 9.665], [8.382, 2.64, 11.189], [1.915, 0.639, 7.606], [9.534, 1.0, 5.814], [1.792, 3.168, 7.736], [2.84, 7.321, 5.231], [8.152, 7.243, 8.429], [7.395, 0.229, 8.033], [2.162, 9.77, 5.346], [4.149, 7.168, 7.532], [7.429, 4.682, 5.55], [3.195, 5.057, 6.316], [1.643, 8.293, 5.728], [4.486, 1.577, 11.974], [4.884, 6.566, 10.045], [9.048, 9.944, 5.547], [7.467, 2.858, 7.463], [5.319, 3.104, 15.282], [4.203, 4.011, 11.1], [5.904, 0.991, 11.362], [4.41, 3.12, 7.46], [1.981, 0.748, 5.961], [3.449, 2.567, 11.165], [0.675, 1.758, 9.802], [5.444, 9.012, 8.797], [1.997, 2.572, 11.894], [7.337, 3.072, 5.855], [9.196, 7.953, 7.401], [1.437, 8.235, 7.325], [1.468, 9.431, 11.388], [9.143, 4.567, 17.403], [0.389, 2.997, 20.243], [2.178, 0.479, 23.423], [0.425, 6.878, 23.847], [9.063, 8.192, 15.535], [2.181, 9.726, 21.839], [7.342, 8.114, 20.225], [5.679, 9.733, 21.836], [9.177, 0.481, 23.421], [5.678, 7.206, 22.036], [2.277, 9.234, 19.528], [5.678, 0.483, 23.42], [1.063, 0.462, 19.308], [2.54, 2.014, 17.316], [5.678, 1.956, 22.03], [9.24, 4.116, 19.376], [7.429, 8.32, 22.319], [7.429, 4.438, 23.792], [5.678, 5.733, 23.424], [0.43, 3.066, 22.321], [3.929, 4.437, 23.796], [1.713, 4.304, 18.444], [5.694, 3.886, 19.607], [0.977, 4.312, 16.51], [0.016, 2.906, 15.5], [7.488, 1.034, 16.998], [7.98, 7.348, 17.698], [2.735, 4.585, 15.754], [0.428, 4.436, 23.792], [9.179, 7.201, 22.026], [0.244, 5.986, 15.788], [7.431, 6.88, 23.846], [4.393, 5.679, 19.765], [7.429, 3.07, 22.318], [2.178, 7.199, 22.033], [4.74, 0.296, 16.084], [3.927, 8.318, 22.323], [7.769, 9.363, 16.725], [7.428, 9.688, 23.794], [0.427, 9.685, 23.79], [7.579, 3.165, 20.182], [2.178, 1.949, 22.032], [9.103, 9.531, 18.232], [2.142, 7.227, 19.12], [3.926, 6.879, 23.851], [5.775, 7.072, 19.166], [9.179, 1.952, 22.032], [5.957, 9.218, 18.082], [2.837, 0.903, 14.186], [2.408, 5.498, 19.847], [3.928, 3.069, 22.321], [4.037, 10.122, 13.447], [3.686, 3.269, 20.191], [5.492, 10.406, 19.764], [2.178, 5.729, 23.425], [5.678, 4.484, 21.838], [3.928, 1.629, 23.847], [3.93, 9.687, 23.796], [9.14, 7.696, 19.433], [7.427, 1.63, 23.845], [9.176, 9.729, 21.836], [3.53, 0.476, 19.829], [4.607, 4.853, 15.987], [9.179, 4.478, 21.835], [0.428, 1.627, 23.85], [0.29, 8.638, 20.216], [2.494, 0.471, 16.115], [3.453, 8.907, 14.876], [9.178, 5.732, 23.419], [5.937, 10.013, 12.008], [0.429, 8.315, 22.318], [2.18, 4.478, 21.84], [4.268, 8.52, 20.12], [2.864, 9.436, 17.527], [7.362, 8.375, 11.61], [0.888, 7.978, 11.954], [8.855, 6.213, 16.256], [9.625, 2.182, 18.23], [6.969, 5.506, 19.395], [7.413, 0.418, 20.132], [4.902, 6.24, 14.64], [6.129, 7.657, 12.96], [0.522, 0.139, 15.908], [7.438, 6.008, 14.903], [8.595, 0.124, 15.105], [5.688, 1.954, 16.834], [10.027, 9.412, 14.106], [9.376, 0.644, 19.827], [10.025, 5.941, 19.599], [4.53, 8.674, 16.58], [5.469, 4.004, 17.646], [8.372, 6.702, 11.827], [9.462, 1.518, 16.354], [5.514, 1.758, 18.818], [2.258, 2.1, 19.316], [4.85, 6.818, 17.326]]}, "structure_after_r2SCAN": {"cell_angstrom": [10.5, 10.5, 29.0], "elements": "O O O O Si O O Si O Si O Si O O O O O Si Si O O Si Si Si O Si O O O Si O O O Si Si O O O Si O Si O O Si O Si O O Si O O O O O Si O O O O O O Si O Si Si O O O Si O O Si O O Hf O O O O O Hf O Hf Hf O O O Hf Hf O Hf Hf O O Hf Hf O O O O O O O O O Hf O O Hf Hf O O O O O O O Hf O O O Hf Hf Hf O Hf Hf O O O Hf O O O Hf O O O Hf O Hf O Hf O O O Sn O Sn O O O O O O O O Sn Ce Ce O Sn O O Sn O Sn O", "tags": "111010101100111010101010011111110101000001110000000000011001110011110001112212122212112122222111111122121221212212112121112111222212211221112122111111111111111111111111", "positions_angstrom": [[2.579, 6.029, 11.309], [7.622, 8.284, 9.558], [9.739, 2.42, 11.937], [5.884, 2.443, 5.421], [0.606, 1.76, 11.415], [0.564, 1.267, 5.336], [7.068, 1.934, 11.871], [8.22, 1.629, 8.221], [8.771, 6.009, 9.314], [3.747, 5.402, 10.385], [4.979, 0.571, 7.186], [3.121, 4.092, 7.604], [8.638, 9.48, 12.225], [0.924, 9.504, 9.756], [2.906, 9.665, 11.738], [8.508, 2.124, 5.181], [5.661, 8.174, 14.932], [9.2, 8.319, 5.798], [1.533, 8.274, 8.894], [8.0, 7.351, 5.192], [5.718, 0.925, 9.785], [5.835, 0.018, 8.439], [5.657, 6.798, 13.959], [1.862, 1.843, 8.698], [3.276, 1.653, 5.552], [4.442, 7.75, 8.967], [8.453, 2.054, 9.722], [3.154, 4.968, 8.948], [-0.008, 5.405, 11.33], [1.081, 6.554, 11.058], [8.086, 4.274, 11.161], [0.884, 6.926, 9.49], [7.012, 6.582, 7.469], [8.916, 5.642, 10.901], [3.934, 6.487, 6.091], [3.041, 8.324, 9.451], [9.583, 1.3, 7.418], [5.411, 6.386, 5.396], [4.66, 1.943, 6.371], [0.157, 7.94, 5.149], [6.974, 6.236, 5.868], [0.56, 0.217, 11.988], [3.184, 1.96, 9.655], [8.331, 2.689, 11.19], [1.915, 0.639, 7.606], [9.534, 1.0, 5.814], [1.792, 3.168, 7.736], [2.84, 7.321, 5.231], [8.152, 7.243, 8.429], [7.395, 0.229, 8.033], [2.162, 9.77, 5.346], [4.149, 7.168, 7.532], [7.429, 4.682, 5.55], [3.195, 5.057, 6.316], [1.643, 8.293, 5.728], [4.436, 1.566, 11.967], [4.869, 6.555, 10.009], [9.048, 9.944, 5.547], [7.467, 2.858, 7.463], [5.028, 2.825, 14.745], [4.188, 4.006, 11.101], [5.871, 0.97, 11.384], [4.41, 3.12, 7.46], [1.981, 0.748, 5.961], [3.413, 2.571, 11.154], [0.658, 1.751, 9.778], [5.395, 9.026, 8.808], [1.949, 2.593, 11.848], [7.337, 3.072, 5.855], [9.196, 7.953, 7.401], [1.437, 8.235, 7.325], [1.38, 9.474, 11.324], [8.112, 4.069, 16.915], [-0.191, 2.614, 19.746], [1.544, 0.108, 22.925], [-0.208, 6.507, 23.35], [8.412, 7.677, 15.06], [1.548, 9.355, 21.341], [6.708, 7.76, 19.736], [5.045, 9.362, 21.338], [8.543, 0.11, 22.923], [5.045, 6.836, 21.538], [1.651, 8.867, 19.074], [5.044, 0.112, 22.922], [0.454, 0.053, 18.783], [1.844, 1.789, 16.915], [5.044, 1.586, 21.532], [8.561, 3.713, 18.817], [6.796, 7.949, 21.821], [6.795, 4.067, 23.295], [5.044, 5.362, 22.926], [-0.204, 2.695, 21.823], [3.296, 4.066, 23.298], [1.057, 4.066, 17.915], [5.048, 3.546, 19.116], [0.65, 3.878, 15.967], [-0.509, 2.53, 15.047], [6.956, 0.695, 16.494], [7.334, 6.97, 17.236], [2.383, 4.229, 15.208], [-0.205, 4.065, 23.295], [8.545, 6.83, 21.529], [-0.398, 5.479, 15.469], [6.798, 6.509, 23.348], [3.756, 5.334, 19.246], [6.795, 2.699, 21.821], [1.545, 6.828, 21.535], [4.276, 0.064, 15.598], [3.293, 7.947, 21.825], [7.201, 8.969, 16.271], [6.795, 9.317, 23.296], [-0.207, 9.314, 23.292], [6.94, 2.787, 19.678], [1.545, 1.578, 21.534], [8.524, 9.132, 17.763], [1.534, 6.895, 18.597], [3.292, 6.508, 23.353], [5.162, 6.72, 18.675], [8.546, 1.581, 21.534], [5.343, 8.872, 17.591], [2.434, 0.909, 13.955], [1.777, 5.171, 19.345], [3.294, 2.698, 21.823], [3.829, 10.239, 13.398], [3.045, 2.927, 19.696], [4.856, 10.069, 19.277], [1.544, 5.358, 22.927], [5.044, 4.114, 21.34], [3.294, 1.258, 23.349], [3.296, 9.316, 23.298], [8.513, 7.317, 18.967], [6.794, 1.259, 23.347], [8.542, 9.358, 21.338], [2.905, 0.15, 19.405], [4.267, 4.606, 15.372], [8.546, 4.108, 21.337], [-0.206, 1.256, 23.353], [-0.332, 8.238, 19.739], [1.957, 0.218, 15.745], [2.832, 8.838, 14.487], [8.544, 5.361, 22.921], [5.865, 9.995, 12.052], [-0.204, 7.944, 21.82], [1.547, 4.107, 21.342], [3.653, 8.172, 19.622], [2.358, 9.164, 17.11], [7.219, 8.353, 11.492], [0.858, 7.988, 11.909], [8.182, 5.728, 15.844], [9.064, 1.818, 17.752], [6.316, 5.154, 18.953], [6.767, 0.051, 19.662], [4.217, 6.116, 14.045], [5.902, 7.303, 12.471], [0.037, -0.224, 15.446], [6.578, 5.624, 14.643], [8.158, -0.388, 14.769], [5.228, 1.715, 16.364], [9.701, 8.864, 13.837], [8.74, 0.267, 19.341], [9.338, 5.541, 18.983], [3.925, 8.328, 16.118], [4.84, 3.696, 17.14], [8.484, 6.83, 11.883], [8.92, 1.154, 15.879], [4.894, 1.421, 18.309], [1.601, 1.719, 18.924], [4.291, 6.464, 16.786]]}, "run_times": ["melt and quench of 2 cells with the learned potential PET-MAD, 64 runs (168 atoms): 2,030 to 7,468 s each on 4 vCPUs (AMD EPYC, Intel Xeon).", "r²SCAN relaxation, 128 runs (168 atoms): 374 to 7,427 s each on 16 vCPUs (AMD EPYC, Intel Xeon).", "HSE06 single point, 3 runs (168 atoms): 549 to 1,929 s each on 16 vCPUs (AMD EPYC, Intel Xeon)."]}